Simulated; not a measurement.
{"formula": "Pd5InBi", "space_group": "P4/mmm", "property": "orbital make-up of the electronic states", "method": {"name": "r²SCAN, with Löwdin's projections of the states", "program": "our DFT code", "known_error": "In our tests on 61 crystals, our DFT code and VASP agreed within 0.05 eV on a centre and 1 point on a share nine times in ten, but another choice of orbitals often changes a share by 10 to 60% of itself, and typically moves a centre by 0.1 eV, or by 0.3 for an early metal's d and 0.7 for a metal's p."}, "notes": ["Our DFT code projects the states on free atoms' orbitals, made orthogonal by Löwdin's method, and our own script averages over energy, so counts and shares are approximate.", "A shell's centre is the mean energy of the middle 80% of its filled states, over all its element's atoms, and its marks are the means around their 10% and 90% points. Its count includes its share of the bonds, so a formally empty shell has one too.", "Energies are from the Fermi level, and states are counted down to −12 eV, or −17 for In 5s, In 5p, Bi 6s and Bi 6p. A shell may have gaps between its marks, so its centre is a mean and needn't be a level. Weight in a distant band can pull a mark far out, and the centre too.", "Densities of states are of both spins, and are converged to about 5%, except beside narrow peaks and in dips. Those at the Fermi level are averaged over about 0.1 eV, so beside a steep edge they take in its tail.", "The rest of the states lies in shells that aren't named, such as most elements' outer s, or in no orbital, as between the atoms. Most metals' empty p shells aren't projected on, so their neighbours' counts and shares take in part of that weight.", "These states are calculated without spin–orbit coupling, which would split Bi 6p and In 5p."], "structure": {"cell": {"a": 4.044, "c": 7.67}, "sites": [["Pd", "1a", 0, 0, 0], ["Pd", "4i", 0, 0.5, 0.2549], ["In", "1c", 0.5, 0.5, 0], ["Bi", "1b", 0, 0, 0.5]], "relaxed_in": "r²SCAN", "starting_structure": "a calculated one from the Alexandria database"}, "values": {"filled_shells": {"Pd 4d": {"electrons_per_atom": 9.4, "centre_eV": -2.84, "lower_mark_eV": -4.6, "upper_mark_eV": -1.3}, "In 5s": {"electrons_per_atom": 1.2, "centre_eV": -6.15, "lower_mark_eV": -7.9, "upper_mark_eV": -0.9}, "In 5p": {"electrons_per_atom": 1.9, "centre_eV": -3.86, "lower_mark_eV": -5.7, "upper_mark_eV": -1.2}, "Bi 6s": {"electrons_per_atom": 1.7, "centre_eV": -11.69, "lower_mark_eV": -12.3, "upper_mark_eV": -6.1}, "Bi 6p": {"electrons_per_atom": 3.2, "centre_eV": -3.67, "lower_mark_eV": -5.5, "upper_mark_eV": -0.8}}, "states_at_the_fermi_level_per_eV_per_atom": 0.2, "mean_states_per_eV_per_atom_in_ranges_from_the_fermi_level": {"−1.5 to 0 eV": 0.75, "−0.3 to 0 eV": 0.18, "0 to 0.3 eV": 0.24, "0 to 1.5 eV": 0.37}, "shares_at_the_fermi_level_percent": {"Pd 4d": 46, "Bi 6p": 22, "In 5p": 14, "Bi 6s": 3, "In 5s": 3, "the rest": 11}, "states_at_the_fermi_level_per_eV_per_atom_of_its_element": {"Pd 4d": 0.13, "In 5s": 0.039, "In 5p": 0.19, "Bi 6s": 0.047, "Bi 6p": 0.31}}, "ground_state": {"method": "r²SCAN", "program": "our DFT code", "energy_above_hull_meV_per_atom": 14, "magnetic_order": "none"}, "notes_on_the_results": {"notes": ["Within 1.5 eV of the Fermi level the density of states, per eV and atom and averaged over about 0.1 eV, is highest (1.44) at −1.40 eV. Within 1.5 eV of the Fermi level it is lowest (0.17) at −0.15 eV."]}, "run_times": {"this_property": ["Our DFT code, r²SCAN single point with density of states (7 atoms, 405 k-points, 2,304-point k-mesh for the density of states): 47 s on 4 vCPUs (AMD EPYC)."]}}